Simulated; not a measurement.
{"subject": "Segregation of Cu in place of Al to the Σ5 (310)[001] symmetric tilt boundary of RuAl (CsCl type)", "series": ["Guests in place of Al at the Σ5 (310)[001] symmetric tilt boundary of RuAl (CsCl type), in which the guest changes", "Cu in place of Al at the grain boundaries of RuAl (CsCl type), in which the boundary changes"], "method": "Plane-wave PAW r²SCAN in our DFT code, at a cutoff of 450 eV, with no spin–orbit coupling, zero-point energy or entropy. The periodic cell has 156 sites and one guest for every 0.84 nm² of the boundary, 8.9 Å from its images. Its size is fixed, and its second boundary, whose atoms are held, is 12.5 Å away. The learned potential PET-MAD proposed forms at the boundary from 46 starts. r²SCAN relaxed 6 of those forms, mostly the likeliest to be lowest. The perfect crystal, in a cell of 128 sites, was searched likewise. Throughout, the perfect crystal included, the guest replaces one Al atom. It may prefer another sort of site, which isn't compared here. A guest beside a vacancy wasn't tried, and a large one may lie lower there. Relaxations ran to 0.015 eV/Å, looser than the program's default, on 4 k-points with a Gaussian smearing of 0.25 eV. Each energy is a single point on 26 k-points, at a smearing of 0.15 eV, with a search for lower electronic states, extrapolated to no smearing. In those the program solves a few k-points and interpolates to the rest, which isn't its default, and the search's trials take a coarser mesh. The other cells' meshes are about as dense. The other methods are such single points on r²SCAN's lowest structures, scaled to their own volume of RuAl: PBEsol (360 eV, lengths × 0.9975) and RPBE (360 eV, lengths × 1.0131). Neighbours are an element's atoms up to 1.25 times as far as its nearest. A segregation energy is a form's energy less that of the guest's lowest form in the perfect crystal, so a negative one means that the boundary binds it. Whether the guest would dissolve or precipitate isn't tested.", "known_errors": "In our tests on 6 cases in conducting compounds, twice the area moved the lowest segregation energy by 0.03 eV on average (3% of the mean size, and at most 0.05 eV), and the change in the work of separation by 0.02 eV on average (2% of the mean size, and at most 0.03 eV). Harder searches on other potentials found a form over 0.05 eV lower, in the bulk or at the boundary, in 1 of 20 random cases, and on the faces in 1 of 20. The wider cells were of NiAl, RuAl and TiN, the searches were in those, ZrN and TaN, and neither had a silicide or an antisite.", "lab_check": "Too few measurements could be compared to pass or fail our segregation energies in conducting compounds. Against the only one, a loosely measured free energy in NiAl, r²SCAN bound the guest too strongly, by 438% of the measured size.", "clean_boundary": {"method": "r²SCAN", "crystal": "CsCl type", "sigma": 5, "disorientation_deg": 36.87, "energy_J_m2": 1.424, "excess_volume_A": 0.25, "work_of_separation_J_m2": 3.66, "roomiest_hole_radius_A": 2.05, "roomiest_hole_radius_in_the_bulk_A": 1.67, "repeat_in_coincidence_cells": 1, "found_by": "A search of 759 trials on interatomic potentials, ranked by the learned PET-MAD, varied the grains' slide, the boundary's number of atoms and its repeat, at the crystal's composition. r²SCAN relaxed the lowest candidates, and this is the lowest of those that ended soundly, or the simplest that ties with it."}, "in_the_perfect_crystal": [{"form": "in place of Al", "r²SCAN": {"site_without_the_guest": {"neighbours": "8 Ru at a mean 2.58 Å and 6 Al at a mean 2.98 Å", "Voronoi_volume_A3": 13.3}, "guest_to_neighbours_A": {"Ru": [2.56, 2.56, 2.56, 2.56, 2.56, 2.56, 2.56, 2.56], "Al": [2.99, 2.99, 2.99, 2.99, 2.99, 2.99]}, "guest_Voronoi_volume_A3": 13.0, "largest_move_of_the_host_A": 0.02, "guest_Bader_charge_e": 0.07}}], "at_the_boundary": [{"form": "in place of Al, 0.6 Å from the plane (the roomiest site)", "such_places_per_nm2": 3.55, "r²SCAN": {"site_without_the_guest": {"neighbours": "4 Ru at a mean 2.52 Å and 6 Al at a mean 2.82 Å", "Voronoi_volume_A3": 15.2}, "guest_to_neighbours_A": {"Al": [2.4, 2.58, 2.71, 2.94, 2.94], "Ru": [2.59, 2.59, 2.72, 2.72, 3.12, 3.13]}, "guest_Voronoi_volume_A3": 15.2, "largest_move_of_the_host_A": 0.08, "guest_Bader_charge_e": -0.25, "segregation_energy_eV": -0.83}}, {"form": "in place of Al, 2.0 Å from the plane", "such_places_per_nm2": 3.55, "r²SCAN": {"site_without_the_guest": {"neighbours": "6 Ru at a mean 2.54 Å and 6 Al at a mean 2.91 Å", "Voronoi_volume_A3": 13.8}, "guest_to_neighbours_A": {"Al": [2.38, 2.75, 2.89, 2.95, 2.95], "Ru": [2.54, 2.54, 2.57, 2.57, 2.63, 2.63]}, "guest_Voronoi_volume_A3": 13.7, "largest_move_of_the_host_A": 0.12, "guest_Bader_charge_e": -0.42, "segregation_energy_eV": -0.62}}, {"form": "in place of Al, 0.9 Å from the plane", "such_places_per_nm2": 3.55, "r²SCAN": {"site_without_the_guest": {"neighbours": "7 Ru at a mean 2.54 Å and 5 Al at a mean 2.97 Å", "Voronoi_volume_A3": 13.5}, "guest_to_neighbours_A": {"Al": [2.51, 2.91, 2.91, 2.94], "Ru": [2.54, 2.54, 2.54, 2.54, 2.57, 2.58, 2.75]}, "guest_Voronoi_volume_A3": 13.7, "largest_move_of_the_host_A": 0.09, "guest_Bader_charge_e": -0.21, "segregation_energy_eV": -0.51}}, {"form": "in place of Al, 3.2 Å from the plane", "such_places_per_nm2": 3.55, "r²SCAN": {"site_without_the_guest": {"neighbours": "8 Ru at a mean 2.61 Å and 6 Al at a mean 2.95 Å", "Voronoi_volume_A3": 13.4}, "guest_to_neighbours_A": {"Ru": [2.55, 2.55, 2.56, 2.56, 2.61, 2.61, 2.7, 2.7], "Al": [2.68, 2.78, 2.99, 2.99, 3.09, 3.17]}, "guest_Voronoi_volume_A3": 13.3, "largest_move_of_the_host_A": 0.05, "guest_Bader_charge_e": 0.03, "segregation_energy_eV": -0.1}}, {"form": "in place of Al, 1.5 Å from the plane (the tightest site)", "such_places_per_nm2": 3.55, "r²SCAN": {"site_without_the_guest": {"neighbours": "7 Ru at a mean 2.50 Å and 5 Al at a mean 2.96 Å", "Voronoi_volume_A3": 13.0}, "guest_to_neighbours_A": {"Ru": [2.42, 2.49, 2.49, 2.52, 2.53, 2.58, 2.58], "Al": [2.69, 2.82, 2.95, 2.95, 3.24]}, "guest_Voronoi_volume_A3": 13.1, "largest_move_of_the_host_A": 0.09, "guest_Bader_charge_e": -0.06, "segregation_energy_eV": -0.04}}, {"form": "in place of Al, 2.6 Å from the plane", "such_places_per_nm2": 3.55, "r²SCAN": {"site_without_the_guest": {"neighbours": "8 Ru at a mean 2.59 Å and 5 Al at a mean 2.97 Å", "Voronoi_volume_A3": 13.4}, "guest_to_neighbours_A": {"Ru": [2.54, 2.54, 2.56, 2.56, 2.6, 2.6, 2.68, 2.68, 3.09], "Al": [2.65, 2.99, 2.99, 3.11, 3.19]}, "guest_Voronoi_volume_A3": 13.4, "largest_move_of_the_host_A": 0.11, "guest_Bader_charge_e": 0.05, "segregation_energy_eV": 0.04}}], "lowest_form": {"segregation_energy_eV": {"r²SCAN": -0.83, "PBEsol": -0.82, "RPBE": -0.87}, "agreement": "The methods agree on the sign. In r²SCAN, PBEsol and RPBE the boundary binds the guest. They span 0.05 eV, or 6% of the largest.", "second_code": "On the same structures and the relaxations' k-points, VASP's r²SCAN differs from our DFT code's by -0.011 eV, or 1.3% of the value."}, "cohesion": {"method": "The cell is parted at the weakest cut that was found for the clean boundary (others may be as weak) by 13 Å of vacuum, with a dipole correction, and relaxed. The change in the work of separation is the guest's energy on the faces less that in its lowest form at the boundary (Rice and Wang's measure), so a positive one strengthens it and a negative one embrittles it. This is ideal brittle parting, with no plasticity, and it matters only as far as the guest gathers there. r²SCAN relaxed 3 of the potential's forms on the faces.", "lab_check": "Too few measurements could be compared to pass or fail our changes to cohesion in conducting compounds. r²SCAN had the right sign for 0 of 2 guests that mechanical tests find to strengthen NiAl's boundaries, or for 2 of 2 with the guest left where the cut finds it. No other compound was checked.", "doubts": ["Some of these results are doubtful; see the notes after them."], "with_the_guest_in_its_lowest_form_on_or_just_under_either_face": {"form": "in place of Al, 1.0 Å beneath the outermost plane of a face that ends in Ru, though open to the vacuum", "r²SCAN": {"site_without_the_guest": {"neighbours": "5 Ru at a mean 2.56 Å and 4 Al at a mean 2.99 Å"}, "guest_to_neighbours_A": {"Ru": [2.55, 2.55, 2.55, 2.55, 2.89], "Al": [2.91, 2.94, 2.99, 3.06]}, "largest_move_of_the_host_A": 0.07, "guest_Bader_charge_e": 0.03, "change_in_work_function_eV": 0.07, "segregation_energy_eV": -0.66}, "change_in_work_of_separation_eV_per_guest": {"r²SCAN": 0.17, "PBEsol": 0.28, "RPBE": 0.13}, "at_this_coverage": {"r²SCAN": {"J_m2": 0.03, "percent_of_the_clean_work": 0.9}}, "agreement": "The methods agree on the sign. In r²SCAN, PBEsol and RPBE it raises the work of separation of the boundary. They span 0.15 eV, or 54% of the largest."}, "with_the_guest_left_where_that_cut_finds_it": {"form": "in place of Al, in the outermost plane of a face that ends in Al", "r²SCAN": {"site_without_the_guest": {"neighbours": "4 Ru at a mean 2.47 Å and 4 Al at a mean 2.96 Å"}, "guest_to_neighbours_A": {"Ru": [2.51, 2.51, 2.57, 2.57], "Al": [2.89, 2.94, 2.95, 3.02]}, "largest_move_of_the_host_A": 0.1, "guest_Bader_charge_e": -0.03, "change_in_work_function_eV": 0.12, "segregation_energy_eV": -0.48}, "change_in_work_of_separation_eV_per_guest": {"r²SCAN": 0.35, "PBEsol": 0.34, "RPBE": 0.21}, "at_this_coverage": {"r²SCAN": {"J_m2": 0.07, "percent_of_the_clean_work": 1.8}}, "agreement": "The methods agree on the sign. In r²SCAN, PBEsol and RPBE it raises the work of this parting, which isn't the easiest. They span 0.14 eV, or 40% of the largest."}, "notes_on_the_results": {"doubts": ["In r²SCAN, PBEsol and RPBE, on the faces, the cell without the guest is magnetic, and the guest can change its moments."]}}, "structure": {"about": "The lowest form at the boundary, relaxed in r²SCAN, in Å, from the guest outwards. The boundary is normal to z.", "cell": [[8.949, 0.0, 0.0], [0.0, 9.433, 0.0], [0.0, 0.0, 25.033]], "atoms": "Cu 0.00 0.00 0.00; Al 0.00 0.78 2.27; Al 0.00 -2.29 1.19; Ru -1.47 0.75 -2.00; Ru 1.47 0.75 -2.00; Al 0.00 2.48 -1.10; Ru -1.49 -2.11 -0.84; Ru 1.49 -2.11 -0.84; Al -2.93 -0.07 -0.21; Al 2.94 -0.07 -0.21; Al 0.00 -1.12 -2.84; Ru -1.49 2.56 1.00; Ru 1.50 2.56 1.00; Ru -1.49 -1.20 2.90; Ru 1.49 -1.20 2.90; Al -2.98 0.79 2.30; Al 2.98 0.79 2.30; Al -2.97 -2.34 1.21; Al 2.98 -2.34 1.21; Al -2.96 2.51 -1.13; Al 2.97 2.51 -1.13; Al -2.99 -1.10 -2.86; Al 0.00 1.85 -3.86; Al 2.99 -1.10 -2.86; Al 0.00 -3.77 -2.16; Al 0.00 3.45 3.00; Ru -1.48 1.65 4.03; Ru 1.49 1.65 4.03; Ru 0.00 4.64 0.05; Ru -1.48 -4.15 2.04; Ru 1.48 -4.15 2.04; Ru -1.48 3.70 -2.79; Ru 1.49 3.70 -2.79; Al 0.00 -0.27 4.88; Ru -4.47 0.77 -1.96; Ru -1.49 -0.08 -4.74; Ru 1.49 -0.08 -4.74; Ru -4.47 -2.08 -0.82; Al 0.00 -3.05 3.97; Ru -1.49 -2.89 -3.93; Ru 1.50 -2.89 -3.93; Al -2.98 1.84 -3.84; Al 2.98 1.84 -3.84; Ru -4.47 2.52 0.98; Al -2.98 -3.76 -2.15; Al 2.98 -3.76 -2.15; Al -2.98 3.45 2.99; Al 2.98 3.45 2.99; Ru -4.47 -1.20 2.88; Ru -2.97 4.65 0.04; Ru 2.97 4.65 0.04; Al -2.98 -0.28 4.88; Al 2.98 -0.28 4.88; Al -2.98 -3.05 3.97; Al 2.99 -3.05 3.97; Al 0.00 -1.91 -5.79; Ru -4.47 1.66 4.04; Ru -1.49 -2.12 5.84; Ru 1.49 -2.12 5.84; Ru -4.47 -4.16 2.04; Ru -4.47 3.70 -2.79; Al 0.00 2.63 5.90; Ru -4.47 -0.08 -4.75; Ru -1.49 2.77 -5.73; Ru 1.49 2.77 -5.73; Ru -4.47 -2.89 -3.92; Al 0.00 4.61 -4.77; Al 0.00 0.85 -6.61; Ru -1.49 4.48 4.84; Ru 1.49 4.48 4.84; Al -2.98 -1.91 -5.79; Al 2.98 -1.91 -5.79; Ru -1.49 0.71 6.78; Ru 1.49 0.71 6.78; Al -2.98 2.63 5.89; Al 2.98 2.63 5.89; Al -2.98 4.61 -4.76; Al 2.99 4.61 -4.76; Al 2.98 0.85 -6.61; Al -2.98 0.85 -6.61; Ru -4.47 -2.12 5.84; Ru -4.47 2.77 -5.72; Al 0.00 -1.14 7.74; Ru -1.49 -3.83 -6.67; Ru 1.49 -3.83 -6.67; Al 0.00 -4.04 6.72; Ru 1.49 -0.98 -7.67; Ru -1.49 -0.98 -7.67; Ru -4.47 4.47 4.84; Ru -4.47 0.71 6.78; Al 2.98 -1.14 7.74; Al -2.98 -1.14 7.74; Al -2.98 -4.04 6.72; Al 2.98 -4.04 6.72; Al 0.00 3.76 -7.62; Ru 1.49 3.56 7.76; Ru -1.49 3.56 7.76; Ru 1.49 1.84 -8.47; Ru -1.49 1.84 -8.47; Al 0.00 1.63 8.65; Ru -4.47 -3.83 -6.67; Ru 4.47 -0.98 -7.67; Al 2.99 3.76 -7.62; Al -2.99 3.76 -7.62; Al 0.00 -2.89 -8.54; Ru 1.49 -3.08 8.59; Ru -1.49 -3.08 8.59; Al 2.98 1.63 8.65; Al -2.98 1.63 8.65; Al 2.98 -2.89 -8.54; Al -2.98 -2.89 -8.54; Al 0.00 0.05 -9.53; Ru 4.47 3.56 7.76; Ru 4.47 1.84 -8.47; Ru 1.49 -0.24 9.70; Ru -1.49 -0.24 9.70; Al 2.98 0.05 -9.53; Al -2.98 0.05 -9.53; Ru 4.47 -3.08 8.59; Al 0.00 2.72 -10.20; Al 0.00 -2.20 10.37; Al 0.00 4.57 9.65; Ru 4.47 -0.24 9.70; Ru 1.49 -1.77 -10.47; Ru -1.49 -1.77 -10.47; Ru 1.49 4.70 -9.62; Ru -1.49 4.70 -9.62; Al 2.98 2.72 -10.20; Al -2.98 2.72 -10.20; Ru 1.49 2.69 10.54; Ru -1.49 2.69 10.54; Al 2.98 -2.20 10.37; Al -2.98 -2.20 10.37; Al 2.98 4.57 9.65; Al -2.98 4.57 9.65; Al 0.00 0.94 11.37; Ru 4.47 -1.77 -10.47; Ru 4.47 4.70 -9.62; Ru 1.49 0.99 -11.55; Ru -1.49 0.99 -11.55; Ru 4.47 2.69 10.54; Al 2.98 0.94 11.37; Al -2.98 0.94 11.37; Al 0.00 -3.60 -11.30; Al 2.98 -3.60 -11.30; Al -2.98 -3.60 -11.30; Ru 1.49 -3.88 11.71; Ru -1.49 -3.88 11.71; Ru 4.47 0.99 -11.55; Ru 0.00 -1.16 -12.47; Al 0.00 3.52 12.31; Ru 2.98 -1.16 -12.47; Ru -2.98 -1.16 -12.47; Ru 4.47 -3.88 11.71; Al 2.98 3.52 12.31; Al -2.98 3.52 12.31"}, "run_times": ["relaxations with the learned potential PET-MAD, which propose the guest's sites, 3 runs (128 to 156 atoms): 56 to 314 s each on 16 vCPUs (AMD EPYC).", "r²SCAN relaxation in our DFT code, 10 runs (128 to 156 atoms): 93 to 208 s each on 8 vCPUs (AMD EPYC).", "r²SCAN single point, with a search for lower electronic states, in our DFT code (128 atoms): 162 s on 16 vCPUs (AMD EPYC).", "r²SCAN single point, with a search for lower electronic states, in our DFT code, 12 runs (128 to 156 atoms): 31 to 291 s each on one H200.", "PBEsol stresses of the perfect crystal, for its lattice, in our DFT code (2 atoms): 5 s on 16 vCPUs (AMD EPYC).", "PBEsol single point, with a search for lower electronic states, in our DFT code, 6 runs (128 to 156 atoms): 17 to 104 s each on one H200.", "RPBE stresses of the perfect crystal, for its lattice, in our DFT code (2 atoms): 5 s on 16 vCPUs (AMD EPYC).", "RPBE single point, with a search for lower electronic states, in our DFT code, 5 runs (128 to 156 atoms): 23 to 67 s each on one H200.", "RPBE single point, with a search for lower electronic states, in our DFT code, 2 runs (128 to 156 atoms): 20 to 21 s each on one H100.", "r²SCAN relaxation in our DFT code, in which at least one calculation stopped for want of memory, 5 runs: 235 to 282 s each on 8 vCPUs (AMD EPYC).", "r²SCAN relaxation in our DFT code, 4 runs (156 atoms): 410 to 657 s each on 16 vCPUs (AMD EPYC).", "r²SCAN relaxation in our DFT code, 4 runs (156 atoms): 22 to 31 s each on one H200.", "r²SCAN single point, with a search for lower electronic states, in our DFT code (156 atoms): 3,758 s on 32 vCPUs (AMD EPYC).", "r²SCAN single point, with a search for lower electronic states, in our DFT code (156 atoms): 294 s on one H100.", "PBEsol single point, with a search for lower electronic states, in our DFT code (156 atoms): 120 s on one H100."]}